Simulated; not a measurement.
{"formula": "Li2O2", "space_group": "C2/m", "property": "shifts of the vibrations at Γ with pressure", "method": {"name": "harmonic modes at Γ, from force constants by perturbation theory in r²SCAN, in cells with 2% less and more volume, with the shape and atoms relaxed", "program": "The DFT code, with our own scripts for the modes and their slopes", "known_error": "In our tests on 14 insulators without moments, half of 62 measured slopes, all under 10 cm⁻¹ per GPa, were met within 0.4, and nine in ten within 1.1."}, "notes": ["A Grüneisen parameter is −d ln ν/d ln V, and a slope is that times the frequency over the bulk modulus, both at zero pressure and 0 K.", "Polar modes are taken at their transverse frequencies.", "In our tests, two codes' Grüneisen parameters differed by up to 0.15 for lines above 170 cm⁻¹, and mostly by up to 0.4 for those from 90 to 150, and none under 90 was compared.", "The cell's angles change too, so the axes' changes needn't add up to the volume's.", "The remaining notes are on the crystal's structure and ground state.", "The gap in r²SCAN is typically 20 to 30% too narrow, by our tests."], "caution": "The crystal's structure or ground state is in some doubt; see the notes after the results.", "values": {"highest_mode_slope_cm-1_per_GPa": 6.2, "highest_mode_gruneisen_parameter": 0.51, "least_gruneisen_parameter_of_modes_from_50_cm-1": -0.67, "modes": [{"frequency_cm-1": 215, "symmetry": "Bg", "allowed_in": "Raman", "gruneisen_parameter": -0.67, "slope_cm-1_per_GPa": -2.0, "kinetic_energy_and_motion": "O 78%, Li 22%; turns O₂ groups"}, {"frequency_cm-1": 302, "symmetry": "Bu", "allowed_in": "infrared", "gruneisen_parameter": 2.03, "slope_cm-1_per_GPa": 8.5, "kinetic_energy_and_motion": "Li 70%, O 30%"}, {"frequency_cm-1": 381, "symmetry": "Ag", "allowed_in": "Raman", "gruneisen_parameter": 0.63, "slope_cm-1_per_GPa": 3.3, "kinetic_energy_and_motion": "O 76%, Li 24%; turns O₂ groups"}, {"frequency_cm-1": 447, "symmetry": "Ag", "allowed_in": "Raman", "gruneisen_parameter": 1.62, "slope_cm-1_per_GPa": 10.0, "kinetic_energy_and_motion": "Li 76%, O 24%"}, {"frequency_cm-1": 474, "symmetry": "Bu", "allowed_in": "infrared", "gruneisen_parameter": 1.47, "slope_cm-1_per_GPa": 9.6, "kinetic_energy_and_motion": "Li 70%, O 30%"}, {"frequency_cm-1": 478, "symmetry": "Ag", "allowed_in": "Raman", "gruneisen_parameter": 0.95, "slope_cm-1_per_GPa": 6.3, "kinetic_energy_and_motion": "Li 99%"}, {"frequency_cm-1": 492, "symmetry": "Au", "allowed_in": "infrared", "gruneisen_parameter": 1.91, "slope_cm-1_per_GPa": 12.9, "kinetic_energy_and_motion": "Li 70%, O 30%"}, {"frequency_cm-1": 551, "symmetry": "Bg", "allowed_in": "Raman", "gruneisen_parameter": 1.6, "slope_cm-1_per_GPa": 12.2, "kinetic_energy_and_motion": "Li 78%, O 22%"}, {"frequency_cm-1": 879, "symmetry": "Ag", "allowed_in": "Raman", "gruneisen_parameter": 0.51, "slope_cm-1_per_GPa": 6.2, "kinetic_energy_and_motion": "O 99%; stretches O–O"}], "bulk_modulus_GPa": 73, "percent_change_of_axes_for_1_percent_of_volume": {"a": 0.38, "b": 0.3, "c": 0.3}}, "measured": ["Measured on Li2O2 (P63/mmc): bulk modulus 94.77 GPa (powder, synchrotron XRD in a diamond anvil cell to 57 GPa)."], "structure": {"cell": {"a": 5.631, "b": 3.473, "c": 3.885, "beta": 112.48}, "sites": [["Li", "4i", 0.2167, 0, 0.2509], ["O", "4i", 0.1133, 0, 0.6837]], "relaxed_in": "r²SCAN", "starting_structure": "a calculated one from the Alexandria database"}, "ground_state": {"method": "r²SCAN", "program": "dft", "energy_above_hull_meV_per_atom": 22, "magnetic_order": "none"}, "notes_on_the_results": {"notes": ["A separate calculation of its harmonic spectrum, by frozen waves, found no imaginary mode at its own wavevectors.", "The remaining notes are on the crystal's structure and ground state.", "The crystal lies 22 meV per atom above another structure of this formula, one from the Materials Project in space group P6_3/mmc."]}, "run_times": {"this_property": ["r²SCAN relaxation in a fixed cell, 7 runs (4 atoms, 1,089 k-points): from 7 s (1 step) to 12 s (4 steps) on 4 vCPUs (AMD EPYC), summing to 66 s.", "r²SCAN DFPT Γ-point phonons with their ground state, 3 runs (4 atoms, 245 k-points): 8 s each on 4 vCPUs (AMD EPYC), summing to 24 s.", "Together these used 6.0 vCPU-minutes."]}}